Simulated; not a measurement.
{"formula": "MnNi6Sn", "space_group": "P-6m2", "property": "plasma frequency and Fermi velocity", "method": {"name": "r²SCAN", "program": "The DFT code and BoltzTraP2 26.3.1", "known_error": "In our tests on 28 metals, its plasma frequencies missed the measured ones by 13% in the median and were mostly too high, most of all in the magnets Fe and FeSn, at 1.7 and 2.6 times the measured."}, "notes": ["BoltzTraP2 interpolated the bands from 444 irreducible k-points. The sums over the Fermi surface are at 300 K, without spin–orbit coupling. The plasma frequency is Drude's, unscreened. All electrons are taken to have one mean free path λ, which isn't calculated. Correlations that make electrons heavier are left out.", "These are the figures of the magnetic order that is given, and can change much with that order.", "The remaining notes are on the crystal's structure and ground state.", "r²SCAN can give a metal moments that are too large, or that the real one lacks, and can choose the wrong order."], "structure": {"cell": {"a": 5.166, "c": 4.152}, "sites": [["Mn", "1a", 0, 0, 0], ["Ni", "3j", 0.5084, 0.4916, 0], ["Ni", "3k", 0.829, 0.171, 0.5], ["Sn", "1d", "1/3", "2/3", 0.5]], "relaxed_in": "r²SCAN", "starting_structure": "a calculated one from the Alexandria database"}, "values": {"plasma_frequency_eV": 4.25, "rms_fermi_velocity_1e5_m_per_s": 3.1, "resistivity_times_mean_free_path_1e-16_ohm_m2": 10.6, "lowest_plasma_frequency_eV": 3.89, "highest_plasma_frequency_eV": 4.89, "resistivity_times_mean_free_path_along_best_axis_1e-16_ohm_m2": 8.03, "resistivity_times_mean_free_path_along_worst_axis_1e-16_ohm_m2": 12.7, "spin_polarisation_of_current_percent": 49}, "ground_state": {"method": "r²SCAN", "program": "dft", "energy_above_hull_meV_per_atom": 58, "magnetic_order": "ferromagnetic"}, "notes_on_the_results": {"notes": ["The plasma frequency is 3.89 eV in the ab plane and 4.89 along c, with a root mean square of 4.25.", "The resistivity times λ is 12.7 × 10⁻¹⁶ Ω m² in the ab plane and 8.03 along c, with a harmonic mean of 10.6.", "The mean plasma frequency is 3.67 eV for the majority spin and 2.15 eV for the minority spin, which add in squares. In these sums the two spins have 0.22 and 0.65 states per eV and atom, with root-mean-square velocities of 5.34 and 1.81 × 10⁵ m/s. With one relaxation time, the current's spin polarisation is 49%, in favour of the majority spin."]}, "run_times": {"this_property": ["r²SCAN single point with band energies, 5 runs (8 atoms, 1,200 k-points, spin-polarised): from 12 s (bands at 72 k-points) to 66 s (bands at 444 k-points) on 16 vCPUs, summing to 2.5 min.", "BoltzTraP2, band interpolation and Boltzmann transport, 3 runs (8 atoms, 12 bands): from 24 s (72 irreducible k-points) to 24 s (444 irreducible k-points) on 4 vCPUs (AMD EPYC), summing to 72 s.", "Together these used 45 vCPU-minutes."]}}